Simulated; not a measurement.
{"material": "amorphous SiO₂/largely crystalline HfO₂ with an oxide layer of 50% Al and 50% Ra", "family": "dipole layers between amorphous silica and largely crystalline hafnia", "design": {"dopant": "Ra", "codopant": "Al", "share": 50}, "added_cations_1e14_per_cm2": {"Al": 3.63, "Ra": 3.63}, "method": "Learned potentials made this structure. NEP89 quenched the two films, and PET-MAD relaxed them, and then, with every mass set to 25 u, melted the middle of the stack at 5000 K, held it at 3200 K for 4.5 ps, cooled it to 1400 K in 9 ps and then to 100 K, and relaxed it. r²SCAN at 500 eV (PAW, Γ point, dipole correction) then relaxed it for up to 12 steps, towards 0.12 eV/Å. Atoms tagged 0 stayed where the potentials put them, and those tagged 2 moved as one body. The undoped stacks' and crystalline oxides' values were calculated beforehand in the DFT code, with the same PAW files. A threshold shift is the vacuum step of a blank, which is the same stack with a layer of HfO₂, less this stack's.", "check_against_measurements": "This method missed its check: for six elements, differences between mean shifts were 0.32 V off, where 0.25 was allowed and predicting no change gives 0.44. That supports a large change's direction, and not its size. The other quantities are unchecked. Measured with Al alone, in other stacks: +40 mV for each 10¹⁴/cm² (Suarez-Segovia et al., IEEE Electron Device Letters), and +0.12 V for 0.56 nm of its oxide (Zheng et al., IEEE Transactions on Electron Devices, 2022). No measured shift was compared for Ra.", "limits": "There is no silicon channel, gate metal or fixed charge, and the layer was put at the interface by hand. The potentials have no explicit long-range electrostatics. PET-MAD's energies favour large dipoles more than r²SCAN's do, so it probably exaggerates differences between layers. The slab's free faces can set its gap. The melt's height is fixed by an assumed volume for each oxide, which the added thickness mostly repeats.", "note": "This is one small glass. Its step scatters from glass to glass by 0.6 to 1.2 V, depending on the layer, so only the mean of many is a prediction. A state's shares are as the DFT code divides it among the atoms, and another division would give other shares.", "zero_of_the_shifts": "The blank only adds HfO₂ to HfO₂, which should shift nothing, yet its vacuum step lies 0.26 ± 0.05 V from that of the stack with no layer, for an unknown cause. So the zero of these shifts is unsure by about that much, and those from the blank were mostly more negative than the measured ones.", "threshold_shift_of_all_cells_V": {"mean": -0.494, "standard_error": 0.077, "cells": 127, "mean_from_the_stack_with_no_layer": -0.227}, "r2SCAN": {"vacuum_step_hafnia_less_silica_eV": -1.084, "slab_gap_eV": 4.029, "highest_filled_state_shares": {"O": 0.95, "Si": 0.0, "Hf": 0.04, "Al": 0.0, "Ra": 0.0}, "lowest_empty_state_shares": {"O": 0.46, "Si": 0.0, "Hf": 0.52, "Al": 0.0, "Ra": 0.01}, "threshold_shift_V": -0.416, "largest_force_left_eV_per_angstrom": 0.095, "dopants": {"Al": {"effective_coordination_number": 4.08, "oxygen_bond_angstrom": 1.778, "share_of_its_oxygens_on_Si": 0.53, "share_of_its_oxygens_on_Hf": 0.6}, "Ra": {"effective_coordination_number": 6.93, "oxygen_bond_angstrom": 2.827, "share_of_its_oxygens_on_Si": 0.4, "share_of_its_oxygens_on_Hf": 0.76}}, "Si_O_Si_bridges": 40, "oxygens_on_one_Si": 16, "O_O_bonds": 0}, "structure_from_the_learned_potentials": {"cell_angstrom": [10.5, 10.5, 29.0], "elements": "O Si O O O O Si O O O Si O O O Si O O Si O Si O Si O O O Si O Si Si O Si Si O O O O Si O O O O O Si O O O O O Si Si Si Si O O O O O O O O Si O O Si Si Si O O Si O Si O O Hf O Hf Hf Hf Hf O Hf O Hf Hf O O Hf O Hf O Hf O Hf O O Hf O O O Hf O Hf O O O O O O O O O O Hf O O O O O O O O O O O Hf Hf Hf O Hf O O Hf O O O O Hf O Hf O Hf O O O Al O O O Ra O Al O O Al O Ra Ra O Al Ra O O", "tags": "010100001001101001000101011101000010001111011110110101011011111010010011112211221221121212112222111112212221122121222111122212211112121112222121111111111111111111", "positions_angstrom": [[2.121, 7.28, 5.072], [6.654, 8.521, 9.778], [10.264, 1.556, 7.807], [6.688, 1.754, 16.259], [2.691, 8.242, 7.561], [8.355, 8.876, 6.626], [4.831, 10.38, 5.956], [0.05, 10.174, 5.846], [4.245, 10.313, 12.415], [6.27, 8.581, 8.194], [0.687, 0.964, 6.583], [5.589, 9.579, 10.384], [2.659, 3.619, 12.076], [10.127, 7.461, 5.443], [3.904, 1.538, 18.02], [0.096, 8.623, 7.859], [5.405, 4.219, 6.222], [5.079, 6.15, 9.892], [1.073, 3.748, 7.412], [0.381, 2.865, 8.566], [3.674, 9.359, 5.377], [7.116, 2.056, 11.849], [3.021, 3.514, 5.549], [8.067, 8.959, 10.491], [0.8, 4.905, 5.088], [5.99, 0.313, 16.219], [7.719, 3.235, 10.947], [4.779, 0.351, 10.83], [0.868, 6.426, 5.656], [4.665, 5.042, 11.009], [1.425, 3.586, 5.836], [3.498, 0.993, 8.178], [4.831, 1.484, 5.482], [4.603, 10.494, 7.548], [1.446, 2.424, 9.706], [6.742, 6.724, 6.465], [9.913, 8.779, 6.397], [4.023, 2.496, 7.78], [3.592, 0.75, 9.819], [2.456, 6.324, 11.878], [4.854, 7.982, 13.726], [9.613, 9.425, 12.772], [6.857, 8.356, 6.708], [2.374, 8.95, 11.111], [2.624, 0.795, 18.714], [9.699, 3.737, 9.281], [6.39, 7.011, 10.305], [1.055, 6.288, 7.274], [2.498, 7.432, 10.686], [8.799, 5.743, 12.887], [1.317, 7.613, 8.164], [8.247, 9.72, 11.938], [0.813, 2.128, 5.434], [5.391, 10.41, 14.726], [2.126, 0.716, 7.326], [6.902, 9.388, 12.832], [4.121, 5.202, 13.555], [6.137, 9.443, 5.712], [5.654, 1.634, 11.209], [1.277, 7.146, 9.689], [5.421, 9.43, 13.414], [9.128, 5.334, 11.373], [4.6, 0.357, 17.088], [5.452, 5.758, 6.835], [9.243, 3.801, 10.828], [3.242, 7.932, 6.044], [4.287, 6.706, 6.228], [3.87, 7.214, 9.866], [4.372, 2.923, 6.237], [5.309, 5.519, 8.442], [3.427, 5.038, 12.082], [9.971, 6.69, 13.475], [9.988, 9.416, 15.322], [9.842, 4.498, 18.647], [2.522, 3.411, 21.907], [4.272, 4.826, 22.393], [7.85, 3.088, 15.101], [7.256, 7.759, 17.162], [4.272, 10.073, 22.406], [6.027, 5.938, 22.112], [10.323, 8.225, 16.985], [9.521, 3.408, 21.911], [0.772, 4.823, 22.393], [5.103, 7.664, 20.236], [3.485, 7.691, 18.903], [2.522, 0.686, 22.11], [9.587, 9.058, 19.864], [4.271, 8.699, 23.878], [0.843, 0.844, 17.633], [7.768, 3.45, 23.866], [5.811, 6.07, 14.264], [8.105, 4.369, 19.481], [9.523, 2.157, 23.495], [2.521, 8.659, 21.923], [4.269, 3.454, 23.864], [0.773, 10.071, 22.406], [8.934, 4.08, 16.635], [2.716, 5.096, 18.031], [0.704, 10.24, 20.276], [2.408, 9.316, 19.603], [6.183, 4.36, 15.219], [7.774, 4.823, 22.396], [0.772, 6.257, 23.924], [1.569, 9.276, 17.578], [4.273, 1.014, 23.923], [6.019, 3.413, 21.909], [6.02, 8.661, 21.923], [0.692, 4.9, 20.161], [1.318, 4.377, 15.584], [0.773, 1.013, 23.925], [0.775, 3.452, 23.864], [6.794, 2.493, 13.359], [2.523, 7.404, 23.502], [4.226, 5.784, 20.351], [7.778, 6.257, 23.926], [9.522, 0.68, 22.115], [6.024, 0.686, 22.112], [3.267, 2.634, 16.97], [1.579, 9.23, 13.78], [0.61, 2.903, 18.017], [0.999, 7.732, 19.72], [9.524, 5.936, 22.108], [9.52, 8.657, 21.921], [4.272, 6.258, 23.922], [10.163, 5.469, 15.532], [7.771, 10.071, 22.408], [6.023, 2.161, 23.493], [0.057, 6.025, 17.564], [2.241, 6.086, 19.674], [8.893, 7.855, 18.435], [5.776, 6.861, 16.126], [2.523, 2.162, 23.492], [4.327, 9.61, 20.298], [2.521, 5.938, 22.108], [0.817, 7.261, 15.452], [6.348, 7.21, 18.878], [0.117, 0.531, 14.213], [7.773, 1.012, 23.928], [9.524, 7.404, 23.502], [0.773, 8.699, 23.878], [6.024, 7.406, 23.504], [9.743, 10.257, 18.05], [7.768, 8.698, 23.88], [7.316, 6.34, 13.062], [1.389, 2.531, 11.439], [1.587, 1.078, 12.55], [8.698, 7.091, 15.982], [10.264, 3.013, 11.791], [7.336, 1.759, 19.588], [7.878, 9.89, 20.324], [0.067, 8.253, 14.007], [8.932, 4.546, 14.027], [9.174, 1.697, 14.592], [1.938, 3.821, 17.107], [6.905, 9.645, 16.797], [3.242, 7.908, 16.025], [4.052, 2.577, 14.279], [4.937, 2.242, 18.976], [2.355, 9.983, 12.436], [5.552, 4.66, 18.117], [1.25, 1.064, 15.738], [8.151, 0.813, 11.698]]}, "structure_after_r2SCAN": {"cell_angstrom": [10.5, 10.5, 29.0], "elements": "O Si O O O O Si O O O Si O O O Si O O Si O Si O Si O O O Si O Si Si O Si Si O O O O Si O O O O O Si O O O O O Si Si Si Si O O O O O O O O Si O O Si Si Si O O Si O Si O O Hf O Hf Hf Hf Hf O Hf O Hf Hf O O Hf O Hf O Hf O Hf O O Hf O O O Hf O Hf O O O O O O O O O O Hf O O O O O O O O O O O Hf Hf Hf O Hf O O Hf O O O O Hf O Hf O Hf O O O Al O O O Ra O Al O O Al O Ra Ra O Al Ra O O", "tags": "010100001001101001000101011101000010001111011110110101011011111010010011112211221221121212112222111112212221122121222111122212211112121112222121111111111111111111", "positions_angstrom": [[2.121, 7.28, 5.072], [6.596, 8.538, 9.793], [10.264, 1.556, 7.807], [6.477, 1.91, 16.164], [2.691, 8.242, 7.561], [8.355, 8.876, 6.626], [4.831, 10.38, 5.956], [0.05, 10.174, 5.846], [4.176, 10.449, 12.375], [6.27, 8.581, 8.194], [0.687, 0.964, 6.583], [5.468, 9.531, 10.386], [2.623, 3.663, 12.062], [10.127, 7.461, 5.443], [3.718, 1.694, 17.976], [0.096, 8.623, 7.859], [5.405, 4.219, 6.222], [5.046, 6.167, 9.88], [1.073, 3.748, 7.412], [0.381, 2.865, 8.566], [3.674, 9.359, 5.377], [7.097, 2.123, 11.789], [3.021, 3.514, 5.549], [7.984, 9.034, 10.506], [0.8, 4.905, 5.088], [5.812, 0.458, 16.186], [7.694, 3.329, 10.916], [4.754, 0.375, 10.796], [0.868, 6.426, 5.656], [4.612, 5.065, 10.985], [1.425, 3.586, 5.836], [3.498, 0.993, 8.178], [4.831, 1.484, 5.482], [4.603, 10.494, 7.548], [1.422, 2.436, 9.716], [6.742, 6.724, 6.465], [9.913, 8.779, 6.397], [4.023, 2.496, 7.78], [3.554, 0.77, 9.802], [2.412, 6.362, 11.856], [4.785, 8.101, 13.607], [9.538, 9.489, 12.769], [6.857, 8.356, 6.708], [2.352, 8.992, 11.098], [2.414, 0.975, 18.649], [9.695, 3.764, 9.251], [6.358, 7.02, 10.299], [1.055, 6.288, 7.274], [2.479, 7.472, 10.68], [8.722, 5.858, 12.825], [1.317, 7.613, 8.164], [8.194, 9.829, 11.931], [0.813, 2.128, 5.434], [5.197, 10.507, 14.705], [2.126, 0.716, 7.326], [6.828, 9.611, 12.83], [4.069, 5.269, 13.528], [6.137, 9.443, 5.712], [5.709, 1.621, 11.059], [1.254, 7.171, 9.688], [5.332, 9.567, 13.372], [9.07, 5.45, 11.306], [4.407, 0.505, 17.037], [5.452, 5.758, 6.835], [9.213, 3.904, 10.793], [3.242, 7.932, 6.044], [4.287, 6.706, 6.228], [3.838, 7.233, 9.84], [4.372, 2.923, 6.237], [5.309, 5.519, 8.442], [3.382, 5.082, 12.07], [9.911, 6.774, 13.453], [9.925, 9.52, 15.312], [9.628, 4.633, 18.564], [2.243, 3.575, 21.831], [3.993, 4.989, 22.317], [7.724, 3.193, 15.036], [7.093, 7.9, 17.077], [3.993, 10.236, 22.331], [5.747, 6.101, 22.037], [10.216, 8.291, 16.997], [9.242, 3.571, 21.835], [0.493, 4.986, 22.317], [4.86, 7.817, 20.128], [3.247, 7.866, 18.815], [2.243, 0.849, 22.035], [9.297, 9.273, 19.77], [3.992, 8.862, 23.802], [0.634, 0.989, 17.556], [7.489, 3.613, 23.79], [5.728, 6.19, 14.206], [7.894, 4.606, 19.397], [9.244, 2.32, 23.419], [2.242, 8.823, 21.847], [3.99, 3.617, 23.788], [0.494, 10.234, 22.331], [8.788, 4.201, 16.553], [2.499, 5.231, 17.942], [0.46, 10.395, 20.223], [2.16, 9.488, 19.521], [6.103, 4.493, 15.146], [7.495, 4.987, 22.32], [0.493, 6.421, 23.848], [1.383, 9.476, 17.508], [3.994, 1.178, 23.847], [5.74, 3.576, 21.833], [5.741, 8.824, 21.847], [0.45, 5.082, 20.094], [1.138, 4.436, 15.509], [0.494, 1.176, 23.849], [0.496, 3.615, 23.788], [6.702, 2.544, 13.284], [2.243, 7.568, 23.426], [3.962, 5.956, 20.274], [7.499, 6.42, 23.851], [9.243, 0.844, 22.04], [5.745, 0.849, 22.037], [3.136, 2.811, 16.916], [1.519, 9.311, 13.746], [0.436, 3.036, 17.955], [0.737, 7.909, 19.531], [9.244, 6.099, 22.033], [9.241, 8.82, 21.846], [3.993, 6.422, 23.846], [10.043, 5.579, 15.452], [7.492, 10.234, 22.333], [5.744, 2.324, 23.418], [-0.133, 6.147, 17.504], [2.008, 6.241, 19.546], [8.689, 8.002, 18.375], [5.607, 7.008, 16.037], [2.244, 2.325, 23.416], [4.059, 9.762, 20.237], [2.242, 6.101, 22.032], [0.727, 7.359, 15.457], [6.109, 7.383, 18.772], [-0.003, 0.626, 14.175], [7.494, 1.175, 23.852], [9.245, 7.567, 23.426], [0.493, 8.862, 23.802], [5.745, 7.57, 23.428], [9.518, 10.451, 18.011], [7.488, 8.861, 23.804], [7.253, 6.489, 13.011], [1.34, 2.606, 11.443], [1.496, 1.145, 12.514], [8.55, 7.222, 15.921], [10.24, 3.158, 11.777], [7.129, 2.028, 19.701], [7.587, 10.053, 20.252], [0.005, 8.339, 14.023], [8.816, 4.636, 13.936], [9.048, 1.768, 14.604], [1.757, 3.926, 17.045], [6.728, 9.781, 16.735], [3.178, 8.316, 15.93], [3.924, 2.654, 14.302], [4.752, 2.38, 18.937], [2.267, 10.063, 12.39], [5.306, 4.812, 17.945], [1.138, 1.195, 15.671], [8.195, 0.921, 11.66]]}, "run_times": ["melt and quench of 2 cells with the learned potential PET-MAD, 64 runs (162 atoms): 1,942 to 4,843 s each on 4 vCPUs (AMD EPYC, Intel Xeon).", "r²SCAN relaxation, 128 runs (162 atoms): 213 to 3,487 s each on 16 vCPUs (AMD EPYC, Intel Xeon).", "HSE06 single point, 4 runs (162 atoms): 489 to 642 s each on 16 vCPUs (AMD EPYC)."]}